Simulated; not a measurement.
{"formula": "BaSn2P2", "space_group": "P4_2mc", "property": "spontaneous polarisation and its reversal", "method": {"name": "r²SCAN+rVV10, with a search for a non-polar structure from which the Berry phase could be followed, at 0 K", "program": "The DFT code, with our own scripts for that search", "known_error": "In our tests on eight crystals a second program repeated the reference's energy within about 4 meV per atom, but those references all had sound paths to their crystals, and lay less than 200 meV per atom above them."}, "notes": ["The reference was relaxed with its symmetry held, and is given with its own axes, origin and order of sites.", "The search went on to far references, which take a large shear, or a shift of over 1.2 Å for some atom or 0.56 Å as a root mean square.", "References were sought only in the crystal's primitive cell. An antipolar order that needs a larger cell wasn't tried, and could lie far lower, even below the crystal.", "The values leave out spin–orbit coupling."], "caution": "Some of these results are doubtful; see the notes after them.", "structure": {"cell": {"a": 8.089, "c": 9.082}, "sites": [["Ba", "2a", 0, 0, 0], ["Ba", "2c", 0, 0.5, 0.0325], ["Sn", "4e", 0.1719, 0.5, 0.6298], ["Sn", "4e", 0.3236, 0.5, 0.3587], ["P", "8f", 0.2265, 0.2303, 0.759]], "relaxed_in": "r²SCAN+rVV10", "starting_structure": "a guess, made by putting other elements into another crystal's structure, and relaxing or resizing it with learned potentials"}, "values": {"spontaneous_polarisation_μC_per_cm2": null, "switching_barrier_upper_bound_meV_per_atom": null, "polar_well_depth_upper_bound_meV_per_atom": null, "ideal_switching_field_upper_bound_MV_per_cm": null, "reference_energy_above_the_crystal_meV_per_atom": 111, "reference_structure": {"space_group": "P4_2/mmc", "cell": {"a": 8.149, "c": 9.351}, "sites": [["Ba", "2a", 0, 0, 0], ["Ba", "2c", 0, 0.5, 0], ["Sn", "8p", 0.5, 0.1792, 0.1484], ["P", "8n", 0.2207, 0.2207, 0.25]]}}, "ground_state": {"method": "r²SCAN+rVV10", "program": "dft", "energy_above_hull_meV_per_atom": 55, "magnetic_order": "none"}, "notes_on_the_results": {"notes": ["No polarisation or barrier is given. The reference is a non-polar structure halfway to the reversed crystal, but it has no gap, or one under 0.15 eV, in r²SCAN+rVV10 (whose gaps are usually too narrow). Each atom is taken straight to a nearby place of its kind in the reversed copy, so routes on which a group turns far, and most on which layers slide, aren't tried.", "With no path to it, a reference this high says little of how firmly the crystal is polar, and no depth is given for the polar well.", "A far one, in space group P4_2/mmc, lies 535 meV per atom above the crystal. It gives no polarisation, since it has no gap, or one under 0.15 eV, in r²SCAN+rVV10 (whose gaps are usually too narrow).", "The remaining notes are on the crystal's structure and ground state.", "Another structure of this formula, one from Alexandria in space group R-3m, lies 49 meV per atom below the crystal.", "At its size, the gap in r²SCAN+rVV10 is typically 20 to 40% too narrow, by our tests, and can be under half the real one."]}, "run_times": {"this_property": ["r²SCAN+rVV10 relaxation, 4 runs (20 atoms): from 11 s (3×3×3 k-mesh, 7 steps) to 38 s (3×3×3 k-mesh, 12 steps) on 16 vCPUs, summing to 83 s.", "r²SCAN+rVV10 single point, 2 runs (20 atoms): 12 s (150 k-points) and 32 s (144 k-points) on 16 vCPUs (Intel Xeon).", "Together these used 34 vCPU-minutes."]}}